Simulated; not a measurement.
{"formula": "Ba2ScAlTe5", "space_group": "Cmc2_1", "property": "infrared spectrum", "method": {"name": "r²SCAN+rVV10, from the harmonic vibrations at Γ and the Born charges, with the response to a field in r²SCAN", "program": "dft", "known_error": "In our tests of r²SCAN on 200 measured infrared and Raman lines of 41 crystals, half of the frequencies were within 1.6% and nine in ten within 7%, soft ones worst, but no intensity was compared with a measurement."}, "notes": ["By symmetry, the optical modes are 9A2, seen in Raman spectra alone; and 17A1 + 8B1 + 17B2, seen in both Raman and infrared spectra.", "Only a few kinds of bond are examined in naming a mode's motion, so it may also stretch others.", "The lines are at their harmonic, transverse frequencies. Stability away from Γ wasn't calculated. Intensities are areas, averaged over directions and for a mole of the formula as it's written. A relative one has the largest as 100, and is null where symmetry forbids the line. Brackets give the direction of the field that is absorbed. Only the main shares of the kinetic energy are given.", "The values leave out spin–orbit coupling.", "The remaining notes are on the crystal's structure and ground state.", "The gap in r²SCAN+rVV10 is typically 20 to 30% too narrow, by our tests.", "With spin–orbit coupling a gap in r²SCAN+rVV10 is usually too narrow, so it needn't be nearer the real one than the gap without."], "structure": {"cell": {"a": 4.408, "b": 19.972, "c": 14.038}, "sites": [["Ba", "4a", 0, 0.1219, 0], ["Ba", "4a", 0, 0.1288, 0.3675], ["Sc", "4a", 0, 0.2065, 0.6626], ["Al", "4a", 0, 0.4367, 0.2573], ["Te", "4a", 0, 0.0496, 0.6493], ["Te", "4a", 0, 0.2952, 0.0271], ["Te", "4a", 0, 0.3093, 0.3109], ["Te", "4a", 0, 0.3479, 0.6819], ["Te", "4a", 0, 0.5004, 0.4161]], "relaxed_in": "r²SCAN+rVV10", "starting_structure": "a calculated one from the Alexandria database"}, "values": {"infrared_active_lines": 42, "strongest_line_cm-1": 155, "its_intensity_km_per_mol": 662, "total_intensity_km_per_mol": 2392, "highest_polar_longitudinal_frequency_cm-1": 358, "lines": [{"frequency_cm-1": 24, "symmetry": "A1 (∥ c)", "relative_intensity": 1, "raman_active": true, "kinetic_energy": "Te 66%, Ba 28%"}, {"frequency_cm-1": 36, "symmetry": "A1 (∥ c)", "relative_intensity": 0, "raman_active": true, "kinetic_energy": "Te 62%, Ba 30%"}, {"frequency_cm-1": 37, "symmetry": "B2 (∥ b)", "relative_intensity": 0, "raman_active": true, "kinetic_energy": "Ba 52%, Te 43%"}, {"frequency_cm-1": 45, "symmetry": "A2", "relative_intensity": null, "raman_active": true, "kinetic_energy": "Te 82%"}, {"frequency_cm-1": 47, "symmetry": "B2 (∥ b)", "relative_intensity": 3, "raman_active": true, "kinetic_energy": "Te 78%, Ba 17%"}, {"frequency_cm-1": 50, "symmetry": "A1 (∥ c)", "relative_intensity": 3, "raman_active": true, "kinetic_energy": "Te 69%, Ba 26%"}, {"frequency_cm-1": 51, "symmetry": "A2", "relative_intensity": null, "raman_active": true, "kinetic_energy": "Te 51%, Ba 46%"}, {"frequency_cm-1": 56, "symmetry": "B1 (∥ a)", "relative_intensity": 1, "raman_active": true, "kinetic_energy": "Te 70%, Ba 23%"}, {"frequency_cm-1": 56, "symmetry": "A2", "relative_intensity": null, "raman_active": true, "kinetic_energy": "Ba 52%, Te 47%"}, {"frequency_cm-1": 60, "symmetry": "B2 (∥ b)", "relative_intensity": 1, "raman_active": true, "kinetic_energy": "Te 64%, Ba 32%"}, {"frequency_cm-1": 62, "symmetry": "A1 (∥ c)", "relative_intensity": 2, "raman_active": true, "kinetic_energy": "Te 75%, Ba 20%"}, {"frequency_cm-1": 63, "symmetry": "B2 (∥ b)", "relative_intensity": 2, "raman_active": true, "kinetic_energy": "Te 62%, Ba 30%"}, {"frequency_cm-1": 64, "symmetry": "B1 (∥ a)", "relative_intensity": 0, "raman_active": true, "kinetic_energy": "Te 86%"}, {"frequency_cm-1": 70, "symmetry": "A2", "relative_intensity": null, "raman_active": true, "kinetic_energy": "Te 82%"}, {"frequency_cm-1": 71, "symmetry": "A1 (∥ c)", "relative_intensity": 0, "raman_active": true, "kinetic_energy": "Ba 50%, Te 42%"}, {"frequency_cm-1": 74, "symmetry": "B2 (∥ b)", "relative_intensity": 0, "raman_active": true, "kinetic_energy": "Te 65%, Ba 28%"}, {"frequency_cm-1": 75, "symmetry": "B1 (∥ a)", "relative_intensity": 0, "raman_active": true, "kinetic_energy": "Ba 73%, Te 26%"}, {"frequency_cm-1": 79, "symmetry": "B2 (∥ b)", "relative_intensity": 0, "raman_active": true, "kinetic_energy": "Te 66%, Ba 24%"}, {"frequency_cm-1": 83, "symmetry": "A1 (∥ c)", "relative_intensity": 3, "raman_active": true, "kinetic_energy": "Te 60%, Ba 36%"}, {"frequency_cm-1": 84, "symmetry": "A2", "relative_intensity": null, "raman_active": true, "kinetic_energy": "Te 93%"}, {"frequency_cm-1": 86, "symmetry": "B1 (∥ a)", "relative_intensity": 0, "raman_active": true, "kinetic_energy": "Te 98%"}, {"frequency_cm-1": 89, "symmetry": "B2 (∥ b)", "relative_intensity": 0, "raman_active": true, "kinetic_energy": "Te 68%, Ba 30%"}, {"frequency_cm-1": 91, "symmetry": "A1 (∥ c)", "relative_intensity": 0, "raman_active": true, "kinetic_energy": "Te 68%, Ba 27%"}, {"frequency_cm-1": 94, "symmetry": "A1 (∥ c)", "relative_intensity": 3, "raman_active": true, "kinetic_energy": "Te 70%, Ba 30%"}, {"frequency_cm-1": 94, "symmetry": "B1 (∥ a)", "relative_intensity": 2, "raman_active": true, "kinetic_energy": "Te 69%, Ba 25%"}, {"frequency_cm-1": 95, "symmetry": "B2 (∥ b)", "relative_intensity": 0, "raman_active": true, "kinetic_energy": "Te 84%"}, {"frequency_cm-1": 100, "symmetry": "B2 (∥ b)", "relative_intensity": 0, "raman_active": true, "kinetic_energy": "Te 56%, Ba 43%"}, {"frequency_cm-1": 101, "symmetry": "A2", "relative_intensity": null, "raman_active": true, "kinetic_energy": "Te 57%, Ba 43%"}, {"frequency_cm-1": 104, "symmetry": "A1 (∥ c)", "relative_intensity": 1, "raman_active": true, "kinetic_energy": "Te 50%, Ba 49%"}, {"frequency_cm-1": 108, "symmetry": "A2", "relative_intensity": null, "raman_active": true, "kinetic_energy": "Te 51%, Ba 47%"}, {"frequency_cm-1": 110, "symmetry": "B1 (∥ a)", "relative_intensity": 14, "raman_active": true, "kinetic_energy": "Te 49%, Ba 49%"}, {"frequency_cm-1": 116, "symmetry": "A1 (∥ c)", "relative_intensity": 7, "raman_active": true, "kinetic_energy": "Te 83%, Ba 16%"}, {"frequency_cm-1": 117, "symmetry": "B2 (∥ b)", "relative_intensity": 15, "raman_active": true, "kinetic_energy": "Te 69%, Ba 29%"}, {"frequency_cm-1": 120, "symmetry": "A1 (∥ c)", "relative_intensity": 16, "raman_active": true, "kinetic_energy": "Te 58%, Ba 42%"}, {"frequency_cm-1": 123, "symmetry": "B2 (∥ b)", "relative_intensity": 5, "raman_active": true, "kinetic_energy": "Te 60%, Ba 39%"}, {"frequency_cm-1": 124, "symmetry": "A1 (∥ c)", "relative_intensity": 0, "raman_active": true, "kinetic_energy": "Te 87%"}, {"frequency_cm-1": 130, "symmetry": "B2 (∥ b)", "relative_intensity": 0, "raman_active": true, "kinetic_energy": "Te 81%, Ba 18%"}, {"frequency_cm-1": 136, "symmetry": "B2 (∥ b)", "relative_intensity": 4, "raman_active": true, "kinetic_energy": "Te 87%"}, {"frequency_cm-1": 136, "symmetry": "A1 (∥ c)", "relative_intensity": 0, "raman_active": true, "kinetic_energy": "Te 98%"}, {"frequency_cm-1": 155, "symmetry": "B1 (∥ a)", "relative_intensity": 100, "raman_active": true, "kinetic_energy": "Sc 79%, Te 21%"}, {"frequency_cm-1": 156, "symmetry": "A2", "relative_intensity": null, "raman_active": true, "kinetic_energy": "Sc 78%, Te 22%"}, {"frequency_cm-1": 198, "symmetry": "B2 (∥ b)", "relative_intensity": 43, "raman_active": true, "kinetic_energy": "Sc 83%, Te 16%"}, {"frequency_cm-1": 200, "symmetry": "A1 (∥ c)", "relative_intensity": 2, "raman_active": true, "kinetic_energy": "Sc 84%"}, {"frequency_cm-1": 203, "symmetry": "A1 (∥ c)", "relative_intensity": 21, "raman_active": true, "kinetic_energy": "Sc 84%"}, {"frequency_cm-1": 211, "symmetry": "B2 (∥ b)", "relative_intensity": 3, "raman_active": true, "kinetic_energy": "Sc 77%"}, {"frequency_cm-1": 248, "symmetry": "A2", "relative_intensity": null, "raman_active": true, "kinetic_energy": "Al 84%, Te 16%", "motion": "stretches Al–Te"}, {"frequency_cm-1": 251, "symmetry": "B1 (∥ a)", "relative_intensity": 47, "raman_active": true, "kinetic_energy": "Al 84%, Te 16%", "motion": "stretches Al–Te"}, {"frequency_cm-1": 284, "symmetry": "A1 (∥ c)", "relative_intensity": 1, "raman_active": true, "kinetic_energy": "Al 82%", "motion": "stretches Al–Te"}, {"frequency_cm-1": 285, "symmetry": "B2 (∥ b)", "relative_intensity": 27, "raman_active": true, "kinetic_energy": "Al 77%", "motion": "stretches Al–Te"}, {"frequency_cm-1": 350, "symmetry": "A1 (∥ c)", "relative_intensity": 28, "raman_active": true, "kinetic_energy": "Al 89%", "motion": "stretches Al–Te"}, {"frequency_cm-1": 357, "symmetry": "B2 (∥ b)", "relative_intensity": 4, "raman_active": true, "kinetic_energy": "Al 89%", "motion": "stretches Al–Te"}]}, "ground_state": {"method": "r²SCAN+rVV10", "program": "dft", "energy_above_hull_meV_per_atom": 7, "magnetic_order": "none"}, "notes_on_the_results": {"notes": ["The Born charges, as means over directions and each element's atoms, are 2.77 for Ba, 3.46 for Sc, 2.30 for Al and −2.26 for Te. A line's dipole needn't follow from the mean Born charges, since their principal values run from 2.26 to 3.33 for Ba, from 2.36 to 4.69 for Sc, from 1.61 to 2.70 for Al and from −3.52 to −1.26 for Te."]}, "run_times": {"this_property": ["r²SCAN+rVV10 finite-difference Γ-point phonons with their ground state (18 atoms, 81 k-points): 17 min on 16 vCPUs (Intel Xeon).", "r²SCAN DFPT permittivity and Born charges with their ground state (18 atoms, 81 k-points, further k-points of its own for the field's response): 3.1 min on 16 vCPUs (Intel Xeon).", "Together these used 5.3 vCPU-hours."]}}